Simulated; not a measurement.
{"property": "core-level binding energies and their shifts (XPS)", "surface": "hydroxylated monoclinic HfO₂(-111), with 2.3 terminal OH and 2.3 bridging OH per nm²", "species": "TiI4 (titanium tetraiodide), adsorbed whole. Its Ti is bonded to 1 O of the surface; 3 of its I are each bonded to 1 Hf of the surface. Within the slab 1 O–H bond opened and 1 O–H bond formed.", "structure_from": "r²SCAN+rVV10 in our DFT code relaxed it, after a search with a learned potential. It's the lowest structure found in which the adsorbate stays whole, and its reactions, which may lead lower, weren't searched for. In that functional it lies at -2.54 eV from the clean slab and the free adsorbate.", "series": ["Core levels after adsorption of compounds of Ti on hydroxylated monoclinic HfO₂(-111), with 2.3 terminal OH and 2.3 bridging OH per nm², changing the ligands", "Core levels after adsorption of the compounds MI4 on hydroxylated monoclinic HfO₂(-111), with 2.3 terminal OH and 2.3 bridging OH per nm², changing the central atom M", "Core levels after adsorption of TiI4 on hydroxylated crystalline oxides, changing the oxide", "Core levels after adsorption of TiI4 on the metals, nitrides and oxides that meet in selective deposition, changing the surface", "Core levels after adsorption of TiI4 on monoclinic HfO₂(-111), changing how the surface is ended"], "slab": "The slab was cut from the bulk crystal, with 3 trilayers, of which the lowest is held. Water was split on it, at places that were sought with the learned potential PET-MAD and ranked in r²SCAN+rVV10. Its back has the same ending, which is held too. Here its cell has 12 H, 78 O, 36 Hf, Ti and 4 I in all, on 1.31 nm², which makes 0.76 of the added species per nm². A terminal OH can lean over to bridge two Hf at almost no change of energy, so an adsorbate can move it. On the like face of ZrO₂ every OH is bridging.", "definition": "A binding energy is the energy that takes one electron out of that atom's core shell, with the other electrons relaxed and the nuclei held, as in the main line of an X-ray photoelectron spectrum (XPS). It counts from the clean face's vacuum level, with the substrate's own lines held where they are on the clean face, as spectra are aligned in practice. A measured spectrum counts from the sample's Fermi level, and so lies several eV lower, so it's the distances between the lines here, the substrate's included, that compare with one. A shift is this line less the other, so that a positive one is a higher binding energy. Its initial-state part is the change in the depth of the shell's Kohn–Sham level without a hole, and its final-state part is the rest, which is negative where the hole is better screened. Satellites, multiplets and vibrations are left out.", "method": "Plane-wave PAW DFT in VASP 6.6.1, in r²SCAN, HSE06 and PBEsol, all on that one structure, with a cutoff of 450 eV, real-space projectors, Gaussian smearing of 0.05 eV, the Γ point, and the Coulomb kernel cut off across the vacuum. The PAW files are H, O, Hf_sv_GW, Ti_sv and I. Each energy is the difference of two self-consistent total energies, with and without the hole (ΔSCF). The hole is spherical and has no spin, and the rest of the core is frozen. The runs have no spin. The electron leaves the slab. Our own classical correction turns the thin slab, with a hole in every cell, into a thick solid with one hole. It treats the hole as a charge in a layered dielectric (after Komsa and Pasquarello, Phys. Rev. Lett. 110, 095505, 2013), whose permittivity is the slab's own answer to a field in r²SCAN. With a hole the bands' fillings are held, with few or no empty bands, so VASP's warnings of too few bands and of their order are expected. The energy is minimised until a step gains under 3 meV, or for at most 16 steps (twice, if those still gain over 30), in PBEsol from the ground state's orbitals, and then in each other functional from the last one's. That aims at the state which grows out of the ground state, though where the hole pulls an empty level down, electrons can drift into it. Charges are Bader's, from critic2, and count the hole's own. They're only a rough guide to a shift, since a hole makes its atom's basin swell, and the border between two atoms of one element moves easily. So a species' gain of Bader electrons overstates what the hole draws from the slab, most of all where its atom is bonded to the surface. A bond here is a distance within about 0.4 Å of the sum of two covalent radii.", "scale": "The calculation gives only differences, so each functional is made to match one measured line of each element, which no shift depends on: Ti 2p3/2 at 453.8 eV from the Fermi level in titanium (as given by the X-Ray Data Booklet), with HSE06 made to match r²SCAN on TiCl4 gas instead; I 3d5/2 at 627.56 eV in HI gas (as given by Beach, 1985); Hf 4f7/2 at 14.2 eV from the Fermi level in hafnium (as given by the X-Ray Data Booklet), with HSE06 made to match r²SCAN on HfCl4 gas instead; O 1s at 539.9 eV in H2O gas (as given by Ozaki et al., 2016). ", "known_errors": "Our lab check was on OH, water and small molecules on oxides, half of them on TiO₂. r²SCAN missed 14 measured shifts between two lines of one element in one sample by 0.30 eV on average, or 11% of their mean size (HSE06 by 0.31 eV and PBEsol by 0.29 eV), and by 1.1 at most, and had the right sign in 14 of the 14 of 0.2 eV or more. It missed 4 distances between lines of unlike elements by 0.34 eV on average, or 0.16% (HSE06 by 0.26 eV and PBEsol by 0.53 eV), and by 0.5 at most. That met our own marks. It had no case like this one, with such a species on this sort of substrate, so these values' errors may be larger. A transition metal's own line in a compound is less sure: r²SCAN missed 6 measured shifts of Ti, Cr, Fe and Co between gases by 0.45 eV on average, or 18% (HSE06 by 0.30 eV). The scale of Ti and Hf is set in a metallic crystal, and carries over to other materials less well. On such scales r²SCAN's binding energies of gases were off from measurements by -0.1 to +0.1 eV for Sn, -1.2 to -0.3 eV for Ti, -1.1 to -0.3 eV for Cr, +0.3 to +0.4 eV for Fe and +0.2 to +0.9 eV for Co (at most 0.3%), and no other element was tested. A distance between such a line and another element's has that error too, and shifts between like compounds should be surer. On the molecules by which we chose the PAW files, r²SCAN's shifts differed on average from those of all-electron PySCF, whose whole core relaxes, by 0.09 eV for Ti (3%; 3 molecules; 0.10 eV in the final-state part alone), 0.05 eV for I (1%; 3 molecules; 0.32 eV in the final-state part alone), 0.04 eV for Hf (2%; 3 molecules; 0.25 eV in the final-state part alone) and 0.03 eV for O (2%; 8 molecules; 0.05 eV in the final-state part alone). In tests on a few insulators and semiconductors, a line moved by 0.03 eV on average and 0.16 at most with the holes twice as far apart, at the same coverage (21 holes, in PBEsol); by 0.03 eV on average and 0.10 at most with a thicker slab (9 holes, in PBEsol); by 0.01 eV on average and 0.08 at most with a finer k-mesh (15 holes, in PBEsol); by 0.03 eV on average and 0.13 at most with a cutoff of 600 eV and exact projectors (9 holes, in r²SCAN). Between our thin slabs of one compound, the distance of the substrate's own lines from each other varies by up to about 0.4 eV (0.7 in SrTiO₃). No shift of a surface species from a free molecule was checked against measurements, and such a one also has the error of the face's vacuum level. The lines are for this coverage, and include the field of the species in the other cells. In three PBEsol tests outside metals, a quarter of the coverage moved a line by 0.14 to 0.37 eV, or 14 to 27% of the species' change to the vacuum level. A line also depends on its structure: bonds 0.02 Å shorter moved one molecule's Hf 4f by 0.22 eV.", "substrate": {"about": "Its own lines are of a hole on one atom near the clean slab's middle, which is only 5 Å under its outermost atoms, moved by their initial-state shifts to the mean of that element's atoms there.", "binding_energy_eV": {"Hf 4f7/2": {"r²SCAN": 21.33, "HSE06": 21.31, "PBEsol": 20.97}, "O 1s": {"r²SCAN": 535.2, "HSE06": 535.2, "PBEsol": 535.35}}, "standard_deviation_of_those_atoms'_levels_in_r²SCAN_eV": {"Hf": 0.05, "O": 0.21}, "electronic_permittivity_in_the_slab's_middle_in_r²SCAN": 4.5, "change_of_the_vacuum_level_from_the_clean_face's_in_r²SCAN_eV": 0.42}, "lines": [{"line": "Ti 2p3/2", "atom": "Ti1", "which_is": "Ti in TiI4, bonded to 4 I, and to O of the surface", "atoms_like_it_with_itself": 1, "bond_lengths_ang": {"I": [2.67, 2.7, 2.8, 2.83], "surface O": [1.74]}, "height_over_the_clean_face's_outermost_heavy_atom_ang": 1.1, "doubt": "Its energy was slow to settle, probably as electrons drifted into a level that the hole pulls down. So every functional's value may include some or all of that transfer, and a measured line may be split, or lie higher. ", "binding_energy_eV": {"r²SCAN": 462.21, "HSE06": 462.25, "PBEsol": 461.83}, "shifts": [{"from": "free TiI4's Ti bonded to 4 I", "eV": {"r²SCAN": -0.93, "HSE06": -0.83, "PBEsol": -0.98}, "initial-state_part_in_r²SCAN_eV": 0.07, "final-state_part_in_r²SCAN_eV": -1.0}], "in_r²SCAN": {"bader_charge_without_and_with_the_hole_e": [1.86, 1.52], "species'_gain_of_bader_electrons_with_the_hole": 0.42, "correction_for_the_hole's_images_already_included_eV": 2.68}}, {"line": "I 3d5/2", "atom": "I2", "which_is": "I in TiI4, bonded to Ti, and to Hf of the surface", "atoms_like_it_with_itself": 3, "bond_lengths_ang": {"Ti": [2.7], "surface Hf": [3.31]}, "height_over_the_clean_face's_outermost_heavy_atom_ang": 1.4, "binding_energy_eV": {"r²SCAN": 624.55, "HSE06": 624.62, "PBEsol": 624.58}, "shifts": [{"from": "free TiI4's I bonded to Ti", "eV": {"r²SCAN": -1.6, "HSE06": -1.58, "PBEsol": -1.59}, "initial-state_part_in_r²SCAN_eV": -0.57, "final-state_part_in_r²SCAN_eV": -1.03}], "in_r²SCAN": {"bader_charge_without_and_with_the_hole_e": [-0.49, 0.09], "species'_gain_of_bader_electrons_with_the_hole": 0.21, "range_of_the_like_atoms'_initial-state_shifts_from_this_one_eV": [-0.14, 0.04], "correction_for_the_hole's_images_already_included_eV": 2.7}}, {"line": "I 3d5/2", "atom": "I3", "which_is": "I in TiI4, bonded to Ti", "atoms_like_it_with_itself": 1, "bond_lengths_ang": {"Ti": [2.67]}, "height_over_the_clean_face's_outermost_heavy_atom_ang": 2.9, "binding_energy_eV": {"r²SCAN": 624.56, "HSE06": 624.65, "PBEsol": 624.58}, "shifts": [{"from": "free TiI4's I bonded to Ti", "eV": {"r²SCAN": -1.59, "HSE06": -1.56, "PBEsol": -1.59}, "initial-state_part_in_r²SCAN_eV": -0.66, "final-state_part_in_r²SCAN_eV": -0.93}], "in_r²SCAN": {"bader_charge_without_and_with_the_hole_e": [-0.51, 0.1], "species'_gain_of_bader_electrons_with_the_hole": 0.22, "correction_for_the_hole's_images_already_included_eV": 2.84}}, {"line": "Hf 4f7/2", "atom": "Hf4", "which_is": "surface Hf bonded to 6 O, and to I of the species", "atoms_like_it_with_itself": 3, "bond_lengths_ang": {"O": [2.02, 2.06, 2.13, 2.13, 2.19, 2.21], "species I": [3.39]}, "height_over_the_clean_face's_outermost_heavy_atom_ang": -1.6, "binding_energy_eV": {"r²SCAN": 21.48, "HSE06": 21.49, "PBEsol": 21.1}, "shifts": [{"from": "the substrate's own line", "eV": {"r²SCAN": 0.15, "HSE06": 0.18, "PBEsol": 0.12}, "initial-state_part_in_r²SCAN_eV": 0.15, "final-state_part_in_r²SCAN_eV": 0.0}], "in_r²SCAN": {"bader_charge_without_and_with_the_hole_e": [2.64, 2.74], "range_of_the_like_atoms'_initial-state_shifts_from_this_one_eV": [-0.12, 0.18], "correction_for_the_hole's_images_already_included_eV": 2.45}}, {"line": "O 1s", "atom": "O5", "which_is": "surface O bonded to 2 Hf, and to Ti of the species", "atoms_like_it_with_itself": 1, "bond_lengths_ang": {"Hf": [2.18, 2.41], "species Ti": [1.74]}, "height_over_the_clean_face's_outermost_heavy_atom_ang": -0.5, "binding_energy_eV": {"r²SCAN": 535.95, "HSE06": 535.97, "PBEsol": 536.02}, "shifts": [{"from": "the substrate's own line", "eV": {"r²SCAN": 0.74, "HSE06": 0.77, "PBEsol": 0.67}, "initial-state_part_in_r²SCAN_eV": 1.12, "final-state_part_in_r²SCAN_eV": -0.38}], "in_r²SCAN": {"bader_charge_without_and_with_the_hole_e": [-1.15, -0.75], "correction_for_the_hole's_images_already_included_eV": 2.61}}, {"line": "O 1s", "atom": "O6", "which_is": "surface O bonded to 2 H and Hf", "atoms_like_it_with_itself": 1, "bond_lengths_ang": {"H": [0.97, 0.97], "Hf": [2.25]}, "height_over_the_clean_face's_outermost_heavy_atom_ang": 0.2, "binding_energy_eV": {"r²SCAN": 539.23, "HSE06": 539.26, "PBEsol": 539.05}, "shifts": [{"from": "the substrate's own line", "eV": {"r²SCAN": 4.03, "HSE06": 4.06, "PBEsol": 3.7}, "initial-state_part_in_r²SCAN_eV": 2.24, "final-state_part_in_r²SCAN_eV": 1.79}], "in_r²SCAN": {"bader_charge_without_and_with_the_hole_e": [-1.35, -0.95], "correction_for_the_hole's_images_already_included_eV": 2.6}}], "agreement_of_the_functionals": {"shifts_whose_sign_they_agree_on": 6, "shifts_whose_sign_they_disagree_on": 0, "their_mean_span": "0.12 eV, or 8% of the shifts' mean size"}, "clean_face's_top_atoms'_binding_energies_in_r²SCAN_eV": ["O bonded to H and Hf, 0.0 Å deep: 535.96", "Hf bonded to 7 O, 1.9 Å deep: 21.28", "Hf bonded to 7 O, 2.2 Å deep: 21.59", "O bonded to H and 2 Hf, 0.6 Å deep: 536.22", "O bonded to 3 Hf, 1.3 Å deep: 534.75", "O bonded to 3 Hf, 1.2 Å deep: 535.15", "Hf bonded to 6 O, 1.9 Å deep: 21.52", "O bonded to 4 Hf, 2.8 Å deep: 535.51", "O bonded to 3 Hf, 2.0 Å deep: 534.75", "O bonded to 3 Hf, 1.7 Å deep: 535.11", "O bonded to 3 Hf, 3.2 Å deep: 535.19"], "structure": {"about": "In Å, with z along the outward normal. The atoms with lines are numbered, and the rest of the species and the slab's nearest atoms follow.", "cell_ang": [[11.87, 0.0, 0.0], [-4.945, 11.033, 0.0], [0.0, 0.0, 24.0]], "atoms": ["Ti1 0.00 0.00 0.00", "I2 -1.71 -2.07 0.27", "I3 1.29 1.52 1.77", "Hf4 3.85 -2.05 -2.74", "O5 0.08 0.60 -1.63", "O6 1.37 3.72 -0.90", "I -2.20 1.76 0.30", "I 2.15 -1.79 0.17", "H 0.55 3.44 -0.48", "H 2.09 3.31 -0.40", "O 4.84 -2.97 -4.25", "O 5.13 -0.47 -3.08", "O 2.08 -2.02 -3.94", "O 5.55 -2.85 -1.74", "Hf 1.02 -0.22 -3.42", "O 2.93 -4.02 -2.51", "O 2.80 -0.13 -2.40", "Hf 1.52 3.76 -3.15", "Hf -1.80 1.63 -2.72", "O 3.49 3.38 -2.42", "H 6.07 -2.12 -1.31", "O -0.43 3.19 -2.83", "O -0.70 0.76 -4.22", "O -0.22 -1.79 -2.94", "H 1.26 -4.35 -0.54", "O 5.37 -5.45 -2.92", "O -2.65 -0.30 -2.55", "H -4.23 -0.57 -0.53", "O 1.93 1.82 -3.80", "O -2.85 3.53 -2.35", "Hf -2.26 -2.34 -2.99", "Hf 6.58 -3.84 -3.34"]}, "run_times": ["the ground state of a slab in VASP, in PBEsol and then r²SCAN and then HSE06, with its answer to a field (131 atoms): 3,588 s on 16 vCPUs (Intel Xeon).", "a core hole of a slab in VASP, in PBEsol and then r²SCAN and then HSE06, 6 runs (131 atoms): 1,777 to 2,550 s each on 16 vCPUs (AMD EPYC, Intel Xeon)."]}